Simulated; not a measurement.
{"formula": "KCe2Br6", "space_group": "C2/m", "property": "relaxed structure and formation energy", "method": {"name": "r²SCAN+U (U = 1 eV on Ce)", "program": "dft", "known_error": "On oxides and halides of Ce and uranium in our tests, it missed measured formation enthalpies by 0.04 eV per atom on average."}, "notes": ["The hull is built from a list of measured and predicted phases of these elements, in the same method. Most of those were relaxed by a learned potential and then loosely by DFT, which in a few left the potential's cell as it was.", "The energies of the metals with a U, and of O₂, F₂ and Cl₂, each have a shift that is fitted to measured formation enthalpies.", "A label such as Br1 counts that element's sites, in the structure's order.", "The formation energy is relative to bcc K, Ce's fitted energy and solid Br₂.", "Our list of phases has no other structure of this formula, so none was compared.", "The electrons with a U may settle in several states, and this is the lowest that a search found in this cell. The moment on Ce is the spin alone, without the orbital moment, which opposes the spin and is usually larger.", "In our tests on UO₂, CeO₂ and CeF₃, the gap in r²SCAN+U was about 1 to 3 eV too narrow (against the measured gaps in Chen and Kaltsoyannis, J. Phys. Chem. C 126, 11426, 2022; Lukens et al., Chemical Science, 2023; and Itoh et al., Journal of Luminescence, 2009).", "r²SCAN+U can choose the wrong magnetic order, or give one to a crystal that really has none."], "caution": "Some of these results are doubtful; see the notes after them.", "values": {"formation_energy_eV_per_atom": -2.123, "energy_above_hull_meV_per_atom": 32, "band_gap_eV": 0.12, "gap_is_direct": false, "least_direct_gap_eV": 0.14, "density_g_per_cm3": 3.64, "volume_Å3_per_atom": 40.45, "magnetic_order": "ferromagnetic", "kind_of_order_is_decided_in_this_method": false, "net_moment_μB_per_formula_unit": 3.0, "dimensions_of_bonding": 3, "is_polar": false, "nearest_neighbours_Å": {"Ce–Br": 2.99, "K–Br": 3.32}, "neighbours": {"K": "6 Br (2 at 3.32 and 4 at 3.33 Å) [KBr₆ octahedron, angles 86 to 94°]", "Ce": "6 Br (2 at 2.99, 2 at 3.01 and 2 at 3.02 Å) [CeBr₆ octahedron, angles 82 to 93°]", "Br1": "2 Ce at 2.99 Å (95° apart) and 1 K at 3.32 Å", "Br2": "2 Ce at 3.01 and 3.02 Å (98° apart) and 1 K at 3.33 Å"}, "lowest_mixture_of_other_formulas": [{"formula": "K2CeBr5", "space_group": "Pnma", "share_of_atoms": 0.444, "formation_energy_eV_per_atom": -2.16, "structure_is_from": "the Materials Project"}, {"formula": "Ce2Br5", "space_group": "P2_1/m", "share_of_atoms": 0.389, "formation_energy_eV_per_atom": -2.192, "structure_is_from": "the Materials Project"}, {"formula": "CeBr2", "space_group": "P6_3/mmc", "share_of_atoms": 0.167, "formation_energy_eV_per_atom": -2.057, "structure_is_by_analogy": true}], "energy_above_that_mixture_meV_per_atom": 32}, "structure": {"cell": {"a": 7.808, "b": 13.443, "c": 6.937, "beta": 90.26}, "sites": [["K", "2a", 0, 0, 0], ["Ce", "4h", 0, 0.3365, 0.5], ["Br", "4i", 0.3582, 0, 0.7443], ["Br", "8j", 0.1786, 0.1804, 0.2603]], "relaxed_in": "r²SCAN+U (U = 1 eV on Ce)", "before_relaxation": {"source": "a calculated one from the Alexandria database", "space_group": "C2/c", "cell": {"a": 16.542, "b": 13.209, "c": 7.641, "beta": 117.45}, "sites": [["K", "4e", 0, 0.2472, 0.25], ["Ce", "8f", 0.2494, 0.4166, 0.9961], ["Br", "8f", 0.133, 0.0688, 0.5679], ["Br", "8f", 0.133, 0.2504, 0.0233], ["Br", "8f", 0.1334, 0.4286, 0.5592]]}}, "notes_on_the_results": {"notes": ["DFT reaches this structure both by itself and after a learned potential has taken the relaxation's first steps. No distortion of lower symmetry was looked for, except any that an order of spins or orbitals brings, so the crystal may be unstable against one.", "The crystal's structure is within 0.1 Å of space group P-31m.", "The crystal's relaxation began in space group C2/c with 18 atoms in the primitive cell, and ended within 0.03 Å of the higher symmetry of space group C2/m.", "Through its 6 Br, Ce shares edges with 3 Ce. That count leaves out K.", "The magnetic order is undecided, since the lowest states are too close to rank with confidence.", "Occupations of the f shells' natural orbitals, out of 1 for each spin, with U = 1 eV on Ce: Ce, majority 0.99, 0.43, 0.02, 0.01, 0.00 × 3 and minority 0.01 × 3, 0.00 × 4.", "The band gap is indirect, from a point near k = (0.27, 1, −0.4) to the zone-boundary point k = (0, 1, 0). Both edges of the gap belong to the majority spin. The least direct gap within one spin lies at the zone-boundary point k = (0, 1, 0.5). Here k is in the reciprocal axes of the conventional cell."]}, "run_times": {"relaxation_and_ground_state": ["The learned potential PET-MAD, first guess at the structure, which DFT may not use (18 atoms): 19 s on 4 vCPUs (AMD EPYC).", "r²SCAN+U single point, 11 runs (18 atoms): from 91 s (18 k-points, light settings) to 7.0 min (18 k-points, spin-polarised, light settings) on 4 vCPUs (Intel Xeon), summing to 44 min.", "r²SCAN+U single point, 19 runs (spin-polarised): from 34 s (18 atoms, 24 k-points, light settings) to 43 min (72 atoms, 8 k-points, light settings) on 16 vCPUs, summing to 1.8 h.", "r²SCAN+U search for the lowest filling of the orbitals, 3 runs (18 atoms, spin-polarised, light settings): from 3.0 min (6 k-points) to 7.0 min (4 k-points) on 4 vCPUs (Intel Xeon), summing to 15 min.", "r²SCAN+U relaxation, 9 runs (spin-polarised): from 3.8 min (18 atoms, 32 k-points, 3 steps) to 43 min (18 atoms, 32 k-points, 17 steps) on 16 vCPUs, summing to 2.7 h.", "r²SCAN+U relaxation, 2 runs (36 atoms, spin-polarised): 45 min (48 k-points, 2 steps) and 1.8 h (18 k-points, 12 steps) on 32 vCPUs (Intel Xeon).", "r²SCAN+U relaxation, with its SCF unconverged, 2 runs (36 atoms, spin-polarised): 6.5 min (18 k-points) and 30 min (48 k-points) on 16 vCPUs (Intel Xeon).", "r²SCAN+U single point with band energies, 2 runs (9 atoms, 120 k-points, spin-polarised): 75 s (bands at 52 k-points) and 80 s (bands at 112 k-points) on 16 vCPUs (Intel Xeon).", "Together these used 169 vCPU-hours."]}}